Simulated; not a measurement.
{"formula": "ZrCuZn11", "space_group": "C2/m", "property": "orbital make-up of the electronic states", "method": {"name": "r²SCAN, with Löwdin's projections of the states", "program": "our DFT code", "known_error": "In our tests on 61 crystals, our DFT code and VASP agreed within 0.05 eV on a centre and 1 point on a share nine times in ten, but another choice of orbitals often changes a share by 10 to 60% of itself, and typically moves a centre by 0.1 eV, or by 0.3 for an early metal's d and 0.7 for a metal's p."}, "notes": ["Our DFT code projects the states on free atoms' orbitals, made orthogonal by Löwdin's method, and our own script averages over energy, so counts and shares are approximate.", "A shell's centre is the mean energy of the middle 80% of its filled states, over all its element's atoms, and its marks are the means around their 10% and 90% points. Its count includes its share of the bonds, so a formally empty shell has one too.", "In our tests against measurement (in arXiv:1505.05245 and arXiv:2007.11150), r²SCAN put the d states of Zn and Cd 1.6 to 3.2 eV too high.", "Energies are from the Fermi level, and states are counted down to −12 eV, or −17 for Zr 4d and Zn 3d. A shell may have gaps between its marks, so its centre is a mean and needn't be a level. Weight in a distant band can pull a mark far out, and the centre too.", "Densities of states are of both spins, and are converged to about 5%, except beside narrow peaks and in dips. Those at the Fermi level are averaged over about 0.1 eV, so beside a steep edge they take in its tail."], "caution": "Some of these results are doubtful; see the notes after them.", "values": {"filled_shells": {"Zr 4d": {"electrons_per_atom": 3.9, "centre_eV": -1.93, "lower_mark_eV": -6.1, "upper_mark_eV": -0.4}, "Cu 3d": {"electrons_per_atom": 9.8, "centre_eV": -3.67, "lower_mark_eV": -4.7, "upper_mark_eV": -2.7}, "Zn 3d": {"electrons_per_atom": 10.0, "centre_eV": -7.88, "lower_mark_eV": -8.6, "upper_mark_eV": -7.3}}, "states_at_the_fermi_level_per_eV_per_atom": 0.19, "mean_states_per_eV_per_atom_in_ranges_from_the_fermi_level": {"−1.5 to 0 eV": 0.33, "−0.3 to 0 eV": 0.19, "0 to 0.3 eV": 0.24, "0 to 1.5 eV": 0.23}, "shares_at_the_fermi_level_percent": {"Zr 4d": 32, "Zn 3d": 2, "Cu 3d": 2, "the rest": 64}, "states_at_the_fermi_level_per_eV_per_atom_of_its_element": {"Zr 4d": 0.76, "Cu 3d": 0.046, "Zn 3d": 0.005}}, "structure": {"cell": {"a": 5.031, "b": 12.16, "c": 6.576, "beta": 112.31}, "sites": [["Zr", "2a", 0, 0, 0], ["Cu", "2d", 0, 0.5, 0.5], ["Zn", "2c", 0, 0, 0.5], ["Zn", "4e", 0.25, 0.25, 0], ["Zn", "8j", 0.1037, 0.3944, 0.2148], ["Zn", "8j", 0.1854, 0.1734, 0.3539]], "relaxed_in": "r²SCAN", "starting_structure": "a calculated one from the Alexandria database"}, "ground_state": {"method": "r²SCAN", "program": "our DFT code", "energy_above_hull_meV_per_atom": 0, "magnetic_order": "none"}, "notes_on_the_results": {"notes": ["Within 1.5 eV of the Fermi level the density of states, per eV and atom and averaged over about 0.1 eV, is highest (0.42) at −1.30 eV. Within 1.5 eV of the Fermi level it is lowest (0.13) at +1.10 eV.", "The rest of the states lies in shells that aren't named, such as most elements' outer s, or in no orbital, as between the atoms. At the Fermi level it is so large that the named shells are a poor description. Most metals' empty p shells aren't projected on, so their neighbours' counts and shares take in part of that weight."]}, "run_times": {"this_property": ["Our DFT code, r²SCAN single point with density of states (13 atoms, 384 k-points, 2,475-point k-mesh for the density of states): 55 s on 16 vCPUs (AMD EPYC)."]}}